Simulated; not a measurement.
{"formula": "NiSbO2", "space_group": "R-3m", "property": "magnetocrystalline anisotropy and orbital moments", "method": {"name": "r²SCAN with spin–orbit coupling, by second variation with a local stand-in for r²SCAN's exchange–correlation kernel in the spins' response", "program": "dft", "known_error": "On 20 ferromagnetic metals in our tests, given their measured structures and orders, it had the measured easy direction for 15 and the anisotropy constant within a factor of two for 10, but another order can reverse its sign."}, "notes": ["These values belong to the calculated collinear order, which may well not be the real one, and another order would have others.", "The finest k-mesh has 1,800 points, with 120 empty bands and a smearing of 0.1 eV.", "The remaining notes are on the crystal's structure and ground state.", "r²SCAN+U can choose the wrong magnetic order, or give one to a crystal that really has none."], "caution": "The crystal's structure or ground state is in some doubt; see the notes after the results.", "structure": {"cell": {"a": 3.119, "c": 18.47}, "sites": [["Ni", "3a", 0, 0, 0], ["Sb", "3b", 0, 0, 0.5], ["O", "6c", 0, 0, 0.3894]], "relaxed_in": "r²SCAN+U (U = 2.4 eV on Ni)", "starting_structure": "a calculated one from the Alexandria database"}, "values": {"anisotropy_constant_MJ_per_m3": null}, "ground_state": {"method": "r²SCAN+U", "program": "dft", "energy_above_hull_meV_per_atom": 285, "magnetic_order": "antiferromagnetic", "kind_of_order_is_decided_in_this_method": false}, "notes_on_the_results": {"notes": ["None of the figures below is given as a value, since it is an oxide or a halide that comes out as a metal, which is often false and then spoils the anisotropy.", "Spin–orbit coupling is added to the collinear state by second variation. In r²SCAN the spin moments within atomic spheres are Ni ±1.59; O ±0.07 and ±0.04 μB. This calculation leaves out the U, so its moments and gap differ from the ground state's.", "The easiest direction comes out as a. Spins along [0.50 1 −0.11] cost 0.0100 meV per magnetic atom more, and along [0.50 1 0.20], the hardest, 0.0332. The barrier between the first two is K = 0.0308 MJ/m³, to within about 0.0115 from the k-points and their smearing. The order has less symmetry than the crystal, and this is for the domain whose spins are reversed by the shortest step along [110] and kept by that along a.", "Orbital moments within atomic spheres, in second variation, with the spins along a and then along [0.50 1 −0.11], and positive where parallel to the atom's spin: Ni 0.076 and 0.078 μB.", "In the calculated order, spins are opposed in 1/3 of the Ni–Ni pairs at 3.12 Å. The real crystal's pattern can be another.", "The remaining notes are on the crystal's structure and ground state.", "The lowest calculated mixture of competing phases rests on the fitted energy of Ni, with which that metal's compounds are usually off by 0.1 eV for each of its atoms, and seldom by over 0.3. Alloys and other metal-rich compounds of Ni are left out in r²SCAN+U, and one of them might lower the mixture.", "The magnetic order is undecided, since the lowest states are too close to rank with confidence.", "The crystal comes out as a metal with its U, which suits insulators: a U favours moments, and an order of charges or orbitals that would open a gap can be missed."]}, "run_times": {"this_property": ["r²SCAN single point with force-theorem magnetic anisotropy, 2 runs (16 atoms, 225 k-points, spin-polarised): 77 s and 2.5 min (1,800-point k-mesh for the non-self-consistent bands) on 16 vCPUs.", "pymatgen, Ewald sums of magnetic dipoles: 1 s on 4 vCPUs (AMD EPYC).", "Together these used 60 vCPU-minutes."]}}